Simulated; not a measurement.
{"formula": "Sr2(PO4)I", "space_group": "P2_1/c", "property": "dielectric response", "method": {"name": "r²SCAN perturbation theory, at 0 K", "program": "dft", "known_error": "In our tests against measurements, in r²SCAN, electronic permittivities of main-group and closed-shell compounds were typically 4% too high (65 crystals), and static ones under 20 were 4% off (85, mostly measured at room temperature)."}, "notes": ["The indices and the reflectance, at normal incidence, hold well below the gap and above the vibrations, and the polarisability is by Clausius and Mossotti's relation. A single permittivity is a mean over directions, and the single index and the reflectance follow from the mean electronic permittivity. The principal indices are listed lowest first, and the birefringence is their spread.", "Tensors have x along a and y in the plane of a and b, and a Born tensor is that of the atom at its site's listed position, with a row for each direction of the field. An element's sites are numbered in the structure's order.", "The listed frequencies are harmonic, at Γ and transverse, with each degenerate set given once. Stability away from Γ wasn't calculated.", "The values leave out spin–orbit coupling.", "The remaining notes are on the crystal's structure and ground state.", "The gap in r²SCAN is typically 20 to 30% too narrow, by our tests.", "With spin–orbit coupling a gap in r²SCAN is usually too narrow, so it needn't be nearer the real one than the gap without."], "caution": "The crystal's structure or ground state is in some doubt; see the notes after the results.", "structure": {"cell": {"a": 9.157, "b": 8.93, "c": 8.436, "beta": 112.09}, "sites": [["Sr", "4e", 0.1475, 0.1954, 0.0381], ["Sr", "4e", 0.2463, 0.6718, 0.9495], ["P", "4e", 0.0415, 0.5531, 0.2417], ["O", "4e", 0.0684, 0.1121, 0.7113], ["O", "4e", 0.1039, 0.5824, 0.4365], ["O", "4e", 0.1238, 0.6656, 0.1646], ["O", "4e", 0.139, 0.0825, 0.3346], ["I", "4e", 0.4912, 0.0998, 0.743]], "relaxed_in": "r²SCAN", "starting_structure": "a calculated one from the Materials Project"}, "values": {"static_permittivity": 7.96, "electronic_permittivity": 2.97, "ionic_permittivity": 4.99, "refractive_index": 1.72, "principal_refractive_indices": [1.708, 1.715, 1.746], "birefringence": 0.038, "reflectance_below_the_gap": 0.07, "electronic_polarisability_Å3_per_formula_unit": 15.1, "static_permittivity_tensor": [[6.89, 0, 0.26], [0, 9.36, 0], [0.26, 0, 7.63]], "electronic_permittivity_tensor": [[2.92, 0, 0], [0, 3.05, 0], [0, 0, 2.94]], "born_charges_e": [{"site": "Sr1", "mean": 2.53, "tensor": [[2.39, 0.04, -0.05], [-0.03, 2.71, 0.09], [-0.09, 0.05, 2.51]]}, {"site": "Sr2", "mean": 2.49, "tensor": [[2.48, -0.03, 0.01], [0.02, 2.55, -0.07], [0.06, -0.01, 2.44]]}, {"site": "P", "mean": 3.24, "tensor": [[3.09, 0.13, -0.03], [0.07, 3.45, 0.14], [0.03, 0.04, 3.19]]}, {"site": "O1", "mean": -1.76, "tensor": [[-1.42, -0.22, 0.05], [-0.25, -2.39, 0.23], [0.06, 0.25, -1.46]]}, {"site": "O2", "mean": -1.79, "tensor": [[-1.41, -0.06, 0.03], [-0.04, -1.73, -0.18], [0, -0.14, -2.22]]}, {"site": "O3", "mean": -1.81, "tensor": [[-1.97, -0.48, 0.39], [-0.43, -1.75, 0.17], [0.35, 0.22, -1.72]]}, {"site": "O4", "mean": -1.78, "tensor": [[-2.08, 0.01, -0.35], [-0.01, -1.63, 0.03], [-0.36, 0.02, -1.64]]}, {"site": "I", "mean": -1.13, "tensor": [[-1.08, -0.01, -0.05], [0.01, -1.21, -0.14], [-0.04, -0.12, -1.09]]}], "infrared_active_frequencies_cm-1": [37, 49, 52, 63, 73, 88, 96, 104, 106, 115, 117, 128, 135, 138, 149, 151, 170, 172, 185, 195, 198, 201, 222, 229, 245, 264, 273, 401, 435, 450, 476, 539, 545, 560, 566, 596, 611, 933, 934, 1004, 1007, 1027, 1035, 1070, 1117], "permittivity_that_each_adds": [0.97, 0.02, 0.33, 0.07, 0.07, 0.49, 0.0, 0.0, 0.08, 0.01, 0.03, 0.0, 0.02, 0.01, 0.11, 0.31, 0.32, 0.0, 0.77, 0.05, 0.29, 0.13, 0.1, 0.09, 0.27, 0.01, 0.04, 0.0, 0.0, 0.0, 0.0, 0.05, 0.0, 0.0, 0.04, 0.06, 0.0, 0.0, 0.0, 0.0, 0.08, 0.01, 0.08, 0.07, 0.0], "other_optical_frequencies_cm-1": [37, 55, 56, 62, 70, 71, 81, 94, 95, 100, 103, 111, 112, 115, 116, 135, 148, 161, 163, 174, 180, 186, 199, 200, 211, 214, 223, 235, 274, 274, 400, 404, 449, 469, 556, 561, 570, 580, 596, 617, 933, 935, 1004, 1008, 1026, 1063, 1064, 1076], "highest_polar_longitudinal_frequency_cm-1": 1119}, "ground_state": {"method": "r²SCAN", "program": "dft", "energy_above_hull_meV_per_atom": 0, "magnetic_order": "none"}, "notes_on_the_results": {"notes": ["Of the 4.99 that the ions add to the mean permittivity, 0.97 comes from the vibration at 37 cm⁻¹ (kinetic energy 70% I and 19% Sr), 0.77 from that at 185 cm⁻¹ (50% O, 33% Sr and 17% P) and 0.49 from that at 88 cm⁻¹ (54% I and 42% Sr). The polar vibrations' mean frequency, weighted by what each adds and taken over inverse squares, is 71 cm⁻¹.", "The lowest optical vibration's kinetic energy is 97% I, and the highest one's 55% O and 45% P.", "The structure's symmetry forbids piezoelectricity.", "The remaining notes are on the crystal's structure and ground state.", "The ground state's band edges weren't searched for again with spin–orbit coupling, so its gap with that may be too wide."]}, "run_times": {"this_property": ["r²SCAN DFPT Γ-point phonons, permittivity and Born charges with their ground state (32 atoms, 16 k-points, further k-points of its own for the field's response): 1.8 min on 16 vCPUs (AMD EPYC)."]}}